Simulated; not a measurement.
{"formula": "Ac2Cu2O5", "space_group": "C2/m", "property": "relaxed structure and formation energy", "method": {"name": "r²SCAN+U (U = 3 eV on Cu)", "program": "dft", "known_error": "On oxides, oxysalts and halides of mono- and divalent Cu in our tests, each left out of the fit of its elements' energies, it missed measured formation enthalpies by 0.02 eV per atom on average."}, "notes": ["A learned potential took the relaxation's first steps, and DFT finished it. No distortion of lower symmetry was looked for, except any that an order of spins or orbitals brings, so the crystal may be unstable against one.", "The values with spin–orbit coupling rest on a further run, with no atom moved and the spins started along c. All the others leave it out.", "The hull is built from a list of measured and predicted phases of these elements, in the same method. Most of those were relaxed by a learned potential and then loosely by DFT, which in a few left the potential's cell as it was.", "The energies of the metals with a U, and of O₂, F₂ and Cl₂, each have a shift that is fitted to measured formation enthalpies.", "A label such as O1 counts that element's sites, in the structure's order.", "The formation energy is relative to Cu's fitted energy, fcc Ac and O₂'s fitted energy.", "Our list of phases has no other structure of this formula, so none was compared.", "Actinium has no stable isotope, so this crystal is radioactive.", "Its gap is called direct or indirect in the zone of the magnetic cell, which is twice as large as the crystal's primitive cell and folds its bands.", "In our tests on ten oxides and oxychlorides of divalent Cu, the gap in r²SCAN with a U missed measured ones by 0.4 eV on average, and was from 1.0 too narrow to 0.4 too wide.", "r²SCAN+U can choose the wrong magnetic order, or give one to a crystal that really has none."], "caution": "Some of these results are doubtful; see the notes after them.", "structure": {"cell": {"a": 13.382, "b": 4.142, "c": 5.237, "beta": 107.88}, "sites": [["Cu", "4i", 0.0923, 0, 0.7843], ["Ac", "4i", 0.3802, 0, 0.6887], ["O", "2a", 0, 0, 0], ["O", "4i", 0.1813, 0, 0.5711], ["O", "4i", 0.4149, 0, 0.2183]], "relaxed_in": "r²SCAN+U (U = 3 eV on Cu)", "before_relaxation": {"source": "a calculated one from the Alexandria database", "space_group": "C2/m", "cell": {"a": 13.391, "b": 4.204, "c": 5.208, "beta": 107.24}, "sites": [["Cu", "4i", 0.0911, 0, 0.7811], ["Ac", "4i", 0.3801, 0, 0.6882], ["O", "2a", 0, 0, 0], ["O", "4i", 0.1816, 0, 0.5694], ["O", "4i", 0.4143, 0, 0.2187]]}}, "values": {"formation_energy_eV_per_atom": -2.395, "energy_above_hull_meV_per_atom": 44, "band_gap_eV": 1.41, "gap_is_direct": false, "least_direct_gap_eV": 1.63, "density_g_per_cm3": 7.95, "volume_Å3_per_atom": 15.35, "magnetic_order": "antiferromagnetic", "kind_of_order_is_decided_in_this_method": true, "net_moment_μB_per_formula_unit": 0.0, "formation_energy_with_spin_orbit_eV_per_atom": -2.393, "band_gap_with_spin_orbit_eV": 1.4, "dimensions_of_bonding": 3, "is_polar": false, "nearest_neighbours_Å": {"Cu–O": 1.87, "Ac–O": 2.48}, "neighbours": {"Cu": "4 O (1 at 1.87, 1 at 1.91 and 2 at 2.07 Å), 1 Cu at 3.23 Å and 6 Ac (2 at 3.33, 2 at 3.38 and 2 at 3.42 Å) [CuO₄ square, uneven bonds]", "Ac": "8 O at 2.48 to 2.81 Å and 6 Cu (2 at 3.33, 2 at 3.38 and 2 at 3.42 Å) [distorted AcO₈ cube]", "O1": "2 Cu at 1.91 Å (180° apart) and 4 Ac at 2.81 Å", "O2": "1 Cu at 1.87 Å and 3 Ac (2 at 2.48 and 1 at 2.54 Å)", "O3": "2 Cu at 2.07 Å (175° apart) and 3 Ac (1 at 2.63, 1 at 2.64 and 1 at 2.67 Å)"}, "shortest_distances_of_other_pairs_Å": {"Ac–Ac": 3.81}, "lowest_mixture_of_other_formulas": [{"formula": "Ac2CuO4", "space_group": "I4/mmm", "share_of_atoms": 0.778, "formation_energy_eV_per_atom": -2.903, "structure_is_from": "our own calculations"}, {"formula": "CuO", "space_group": "C2/c", "share_of_atoms": 0.222, "formation_energy_eV_per_atom": -0.813, "structure_is_from": "the Materials Project"}], "energy_above_that_mixture_meV_per_atom": 44}, "notes_on_the_results": {"notes": ["Through its 4 O, Cu shares edges with 6 Ac, and corners with 3 Cu (Cu–O–Cu 175 to 180°) and 1 Ac. Through its 8 O, Ac shares a face with 1 Ac, edges with 6 Cu and 5 Ac, and corners with 1 Cu and 4 Ac.", "Occupations of the d shells' natural orbitals, out of 1 for each spin, with U = 3 eV on Cu: Cu, majority 1.00 × 2, 0.99, 0.98, 0.96 and minority 1.00 × 2, 0.99, 0.97, 0.47.", "The electrons with a U may settle in several states, and this is the lowest that a search found in this cell."]}, "run_times": {"relaxation_and_ground_state": ["The learned potential PET-MAD, first guess at the structure, which DFT may not use (9 atoms): 12 s on 4 vCPUs (AMD EPYC).", "r²SCAN+U single point, 12 runs: from 23 s (9 atoms, 144 k-points, light settings) to 2.7 min (9 atoms, 144 k-points, spin-polarised, light settings) on 4 vCPUs (Intel Xeon), summing to 15 min.", "r²SCAN+U single point, 12 runs (spin-polarised): from 15 s (18 atoms, 72 k-points, light settings) to 68 s (9 atoms, 768 k-points) on 16 vCPUs (Intel Xeon), summing to 6.8 min.", "r²SCAN+U search for the lowest filling of the orbitals, 3 runs (spin-polarised, light settings): from 21 s (9 atoms, 20 k-points) to 68 s (18 atoms, 12 k-points) on 4 vCPUs (Intel Xeon), summing to 1.9 min.", "r²SCAN+U relaxation, 3 runs (spin-polarised): from 79 s (18 atoms, 36 k-points, 7 steps) to 3.5 min (9 atoms, 315 k-points, 8 steps) on 16 vCPUs (Intel Xeon), summing to 7.3 min.", "r²SCAN+U single point with band energies, 4 runs (18 atoms, spin-polarised): from 40 s (24 k-points, bands at 14 k-points) to 2.0 min (140 k-points, bands at 143 k-points) on 16 vCPUs (Intel Xeon), summing to 5.1 min.", "r²SCAN+U+SOC single point with band energies (18 atoms, 24 k-points, bands at 14 k-points): 3.0 min on 16 vCPUs (Intel Xeon).", "Together these used 7.1 vCPU-hours."]}}